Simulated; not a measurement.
{"formula": "BN", "crystal": "cubic BN", "space_group": "F-43m", "property": "how much a point defect lowers the lattice thermal conductivity", "of": {"defect": "Hf on B's site", "site": "4a (0, 0, 0)", "charge": 1, "unpaired_electrons": 0, "guest's_distance_from_that_site_in_r²SCAN_Å": 0.01, "masses_amu": {"Hf": 178.5, "B": 10.8}, "1e20_per_cm3_as_percent_of_the_atoms": 0.059}, "series": ["Defects on B's site in cubic BN, at a charge of +1, as scatterers of heat", "Hf on B's site in cubic BN, at each charge, as a scatterer of heat", "Hf on B's site in different crystals, at a charge of +1, as a scatterer of heat"], "method": {"programs": "VASP 6.6.1 for the forces, phono3py 4.13 for three-phonon scattering and the Boltzmann equation, FourPhonon 1.3 for four-phonon scattering, and our own scripts for the sum over the three lowest branches, isotope scattering (by Tamura's formula), relaxations, force constants and T-matrix", "steps": ["The defect's spin and starting structure were taken from a separate search of ours in VASP, among several structures.", "It was relaxed in r²SCAN in supercells of 64 and 216 sites, and from r²SCAN's structure in HSE06 and in PBEsol in 64, each at that method's own lattice constants, in a uniform background charge. Since one k-point can distort a defect in the small supercell, r²SCAN relaxed it there with 4 symmetric ones, and the force that one alone then leaves was taken out of the other two methods' relaxations. Its distances and stretching constants are given for the large supercell in r²SCAN, and for the small one in the other two.", "In each of those, force constants were calculated for the guest and its first neighbours, and for any far-moved or spin-bearing atoms and their neighbours, by moves of ±0.02 Å, with symmetry used for equivalent atoms. In r²SCAN's small supercell that was done for the nearest 17 atoms, out to about the second neighbours, and every method takes the outer ones' part from there. HSE06 and PBEsol take the change from the small supercell to the large one from r²SCAN. Further out, to about 7 Å, the change in the force constants comes from the defect's strain and the pure crystal's third-order constants.", "Each phonon's rate of scattering is the T-matrix's, which holds to all orders for one defect in an endless crystal (after Mingo and others, 2010). It's averaged over the defect's orientations, multiplied by the concentration, and added to the phonon's other rates. A rate that is given for a frequency is a weighted mean over the phonons within about 12% of it, each scaled to it as the fourth power (or within about 20% and as the square, for the pure crystal's). So near a sharp resonance it can be far from the rate at that very frequency. Mass and bonds interfere, so their separate parts don't add up to the whole. A resonance here is a frequency at which one scattering channel's phase shift rises through an odd multiple of π/2, where that channel scatters as strongly as it can. It may be sharp or very broad, and is counted only if the shift goes on by at least 0.1π before it falls back. The shifts are found with the crystal's spectrum smoothed over about 0.2% of its highest frequency, so a resonance that needs a sharper feature of that spectrum, such as a flat band's edge, isn't counted. In 200 tests on coarser grids of frequencies and wavevectors, 96% gave the same result within 3%. In the others the lowest resonance moved by up to 60%, or was found on only one grid.", "The pure crystal was relaxed in each method, at 0 K and with no thermal expansion. HSE06's was relaxed in r²SCAN with the hybrid's change in the forces and stress added, as found in a supercell of 64 atoms.", "Its harmonic force constants come from moving each atom by ±0.02 Å, in r²SCAN in a supercell of 216 atoms. HSE06's and PBEsol's are those, plus the method's own difference from r²SCAN in 64 atoms. Each supercell has one k-point, away from Γ, and a cutoff of 420 eV. The dipoles' long-range part has VASP's Born charges in PBEsol, and the electronic permittivity in r²SCAN from our DFT code. It's multiplied by 0.97 in HSE06 and 0.83 in PBEsol, as fitted to their distant force constants.", "Its third- and fourth-order constants were fitted to the forces in small, randomly shaken supercells, in r²SCAN and in PBEsol. HSE06 has no fit of its own. It takes r²SCAN's, with the third order multiplied by 1.06, the ratio of the two methods' cubic forces in one shaken supercell.", "The conductivity is the lattice's alone, with three-phonon, four-phonon and natural isotope scattering, and is a mean over directions unless one is named. Relaxation times were summed over a mesh of 29,791 wavevectors, except in the three lowest branches, which our own script summed over 6,000 distinct ones that crowd towards Γ. There the three- and four-phonon rates are interpolated, with the three-phonon ones near Γ calculated on meshes two and four times as fine. For longer waves than were calculated, both are taken to fall as the square of the frequency. What the full solution of the Boltzmann equation adds to the relaxation times' result was taken from a mesh of 9,261 wavevectors, and the tunnelling between branches was added."], "known_error": "This method missed our pass mark against measurements at 300 K. For 11 impurities that give few free carriers, r²SCAN's added thermal resistivity is typically off by a factor of 1.6, either way, where the mark was 1.5. The worst three are off by 2.5 to 3, and the conductivity itself typically by 22%. Of 21 pairs of their samples that differ clearly, 15 are in the right order. A twelfth impurity gave no result. It's much worse for dopants that give free carriers. For five in Si, 3C-SiC and GaN, the measured added resistivity is typically four times r²SCAN's, and can be far more, probably because the carriers' own scattering is left out. So these values aren't those of a crystal with that many free carriers. The change in the force constants is cut off beyond the nearest atoms, in every method alike. Against r²SCAN's own forces for a frozen sound wave, on ten dopants, that put the bonds' part of the scattering off by about 10% in the middle of the acoustic band, and by a typical factor of 1.5 (2.7 at worst) at the lowest frequencies tested, either way. Against published calculations of 12 defects, r²SCAN's added resistivity is within 40% for nine. For three shallow dopants it's about two to four times smaller than theirs, which we haven't explained."}, "results": {"r²SCAN": {"mean_conductivity_at_300_K_without_free_carriers_W_per_m_K": {"pure": 788, "1e17 per cm³": 779, "1e18 per cm³": 743, "1e19 per cm³": 593, "1e20 per cm³": 250, "1e21 per cm³": 53.2}, "defects_per_cm3_that_lower_it_by": {"a tenth": 2.4e+18, "half": 4e+19}, "with_1e20_defects_per_cm3": {"fall_at_300_K_percent": 68, "added_thermal_resistivity_at_300_K_m_K_per_kW": 2.7, "conductivity_at_300_K_with_part_of_the_scattering_W_per_m_K": {"the change of mass alone": 314, "the change of the bonds alone": 284}, "other_conductivities_W_per_m_K": {"at 200 K": {"pure": 1530, "with_defects": 257}, "at 400 K": {"pure": 588, "with_defects": 248}, "at 600 K": {"pure": 414, "with_defects": 226}, "with boundaries that limit free paths to 20 nm, at 300 K": {"pure": 67.5, "with_defects": 54.7}, "with boundaries that limit free paths to 100 nm, at 300 K": {"pure": 216, "with_defects": 127}, "with boundaries that limit free paths to 1000 nm, at 300 K": {"pure": 535, "with_defects": 198}}, "below_which_half_of_the_heat_is_carried_by_relaxation_times_at_300_K": {"frequency_THz": {"pure": 11}, "free_path_nm": {"pure": 270}}, "mean_scattering_rates_of_phonons_at_300_K_per_ns": {"3 THz": {"by_the_defects": 82, "by_their_mass_alone": 8.6, "by_their_bonds_alone": 1.4, "in_the_pure_crystal": 5.4}, "4 THz": {"by_the_defects": 780, "by_their_mass_alone": 71, "by_their_bonds_alone": 5.4, "in_the_pure_crystal": 9.0}, "6 THz": {"by_the_defects": 59, "by_their_mass_alone": 630, "by_their_bonds_alone": 49, "in_the_pure_crystal": 19}, "8 THz": {"by_the_defects": 61, "by_their_mass_alone": 110, "by_their_bonds_alone": 340, "in_the_pure_crystal": 27}, "12 THz": {"by_the_defects": 110, "by_their_mass_alone": 55, "by_their_bonds_alone": 220, "in_the_pure_crystal": 39}, "16 THz": {"by_the_defects": 130, "by_their_mass_alone": 54, "by_their_bonds_alone": 140, "in_the_pure_crystal": 69}}}, "lowest_resonance": {"frequency_THz": 3.6}, "the_guest's_neighbours": [{"to": "4 N", "distance_Å": 1.9, "stretching_constant_eV_per_Å2": 31.3}], "B's_neighbours_in_the_pure_crystal": [{"to": "4 N", "distance_Å": 1.56, "stretching_constant_eV_per_Å2": 9.3}], "principal_stiffnesses_against_moving_that_atom_alone_eV_per_Å2": {"Hf": [46.7, 46.7, 46.7], "B in the pure crystal": [33.1, 33.1, 33.1]}}, "HSE06": {"mean_conductivity_at_300_K_without_free_carriers_W_per_m_K": {"pure": 879, "1e17 per cm³": 869, "1e18 per cm³": 829, "1e19 per cm³": 655, "1e20 per cm³": 270, "1e21 per cm³": 57.8}, "defects_per_cm3_that_lower_it_by": {"a tenth": 2.3e+18, "half": 3.7e+19}, "with_1e20_defects_per_cm3": {"fall_at_300_K_percent": 69, "added_thermal_resistivity_at_300_K_m_K_per_kW": 2.6, "conductivity_at_300_K_with_part_of_the_scattering_W_per_m_K": {"the change of mass alone": 331, "the change of the bonds alone": 305}, "other_conductivities_W_per_m_K": {"at 200 K": {"pure": 1720, "with_defects": 278}, "at 400 K": {"pure": 651, "with_defects": 269}, "at 600 K": {"pure": 460, "with_defects": 247}, "with boundaries that limit free paths to 20 nm, at 300 K": {"pure": 69.4, "with_defects": 56.4}, "with boundaries that limit free paths to 100 nm, at 300 K": {"pure": 226, "with_defects": 133}, "with boundaries that limit free paths to 1000 nm, at 300 K": {"pure": 579, "with_defects": 211}}, "below_which_half_of_the_heat_is_carried_by_relaxation_times_at_300_K": {"frequency_THz": {"pure": 11}, "free_path_nm": {"pure": 310}}, "mean_scattering_rates_of_phonons_at_300_K_per_ns": {"3 THz": {"by_the_defects": 110, "by_their_mass_alone": 7.9, "by_their_bonds_alone": 1.5, "in_the_pure_crystal": 4.7}, "4 THz": {"by_the_defects": 490, "by_their_mass_alone": 62, "by_their_bonds_alone": 5.8, "in_the_pure_crystal": 8.4}, "6 THz": {"by_the_defects": 54, "by_their_mass_alone": 750, "by_their_bonds_alone": 56, "in_the_pure_crystal": 16}, "8 THz": {"by_the_defects": 58, "by_their_mass_alone": 120, "by_their_bonds_alone": 420, "in_the_pure_crystal": 23}, "12 THz": {"by_the_defects": 110, "by_their_mass_alone": 57, "by_their_bonds_alone": 210, "in_the_pure_crystal": 35}, "16 THz": {"by_the_defects": 130, "by_their_mass_alone": 56, "by_their_bonds_alone": 140, "in_the_pure_crystal": 65}}}, "lowest_resonance": {"frequency_THz": 3.5}, "the_guest's_neighbours": [{"to": "4 N", "distance_Å": 1.89, "stretching_constant_eV_per_Å2": 33.2}], "B's_neighbours_in_the_pure_crystal": [{"to": "4 N", "distance_Å": 1.56, "stretching_constant_eV_per_Å2": 10.5}], "principal_stiffnesses_against_moving_that_atom_alone_eV_per_Å2": {"Hf": [47.3, 47.3, 47.3], "B in the pure crystal": [34.8, 34.8, 34.8]}}, "PBEsol": {"mean_conductivity_at_300_K_without_free_carriers_W_per_m_K": {"pure": 844, "1e17 per cm³": 835, "1e18 per cm³": 797, "1e19 per cm³": 634, "1e20 per cm³": 265, "1e21 per cm³": 57.2}, "defects_per_cm3_that_lower_it_by": {"a tenth": 2.4e+18, "half": 3.9e+19}, "with_1e20_defects_per_cm3": {"fall_at_300_K_percent": 69, "added_thermal_resistivity_at_300_K_m_K_per_kW": 2.6, "conductivity_at_300_K_with_part_of_the_scattering_W_per_m_K": {"the change of mass alone": 324, "the change of the bonds alone": 301}, "other_conductivities_W_per_m_K": {"at 200 K": {"pure": 1640, "with_defects": 275}, "at 400 K": {"pure": 626, "with_defects": 263}, "at 600 K": {"pure": 436, "with_defects": 237}, "with boundaries that limit free paths to 20 nm, at 300 K": {"pure": 69.5, "with_defects": 56.4}, "with boundaries that limit free paths to 100 nm, at 300 K": {"pure": 225, "with_defects": 132}, "with boundaries that limit free paths to 1000 nm, at 300 K": {"pure": 566, "with_defects": 208}}, "below_which_half_of_the_heat_is_carried_by_relaxation_times_at_300_K": {"frequency_THz": {"pure": 11}, "free_path_nm": {"pure": 290}}, "mean_scattering_rates_of_phonons_at_300_K_per_ns": {"3 THz": {"by_the_defects": 130, "by_their_mass_alone": 9.2, "by_their_bonds_alone": 1.5, "in_the_pure_crystal": 5.2}, "4 THz": {"by_the_defects": 410, "by_their_mass_alone": 79, "by_their_bonds_alone": 5.8, "in_the_pure_crystal": 9.2}, "6 THz": {"by_the_defects": 54, "by_their_mass_alone": 550, "by_their_bonds_alone": 57, "in_the_pure_crystal": 17}, "8 THz": {"by_the_defects": 59, "by_their_mass_alone": 110, "by_their_bonds_alone": 400, "in_the_pure_crystal": 23}, "12 THz": {"by_the_defects": 110, "by_their_mass_alone": 54, "by_their_bonds_alone": 200, "in_the_pure_crystal": 37}, "16 THz": {"by_the_defects": 120, "by_their_mass_alone": 58, "by_their_bonds_alone": 130, "in_the_pure_crystal": 69}}}, "lowest_resonance": {"frequency_THz": 3.5}, "the_guest's_neighbours": [{"to": "4 N", "distance_Å": 1.89, "stretching_constant_eV_per_Å2": 31.9}], "B's_neighbours_in_the_pure_crystal": [{"to": "4 N", "distance_Å": 1.56, "stretching_constant_eV_per_Å2": 10.0}], "principal_stiffnesses_against_moving_that_atom_alone_eV_per_Å2": {"Hf": [45.5, 45.5, 45.5], "B in the pure crystal": [33.0, 33.0, 33.0]}}}, "agreement": "At 300 K, 1e20 of these defects per cm³ lower the mean conductivity by 68% in r²SCAN, 69% in HSE06 and 69% in PBEsol. So the methods agree closely on the added resistivity, whose largest value is 1.06 times the smallest. Beside that of the B that it replaces, the guest's mean stiffness is 41% higher in r²SCAN, 36% higher in HSE06 and 38% higher in PBEsol. In every method the changes of mass and of the bonds scatter about equally. The lowest resonance is at 3.6 THz in r²SCAN, 3.5 THz in HSE06 and 3.5 THz in PBEsol.", "structure": {"host": {"cell_in_Å": {"r²SCAN": {"a": 3.613}, "HSE06": {"a": 3.597}, "PBEsol": {"a": 3.607}}, "sites_in_r²SCAN": [["B", "4a", 0.0, 0.0, 0.0], ["N", "4c", 0.25, 0.25, 0.25]], "starting_structure": "a measured one from the Crystallography Open Database"}, "the_guest's_place_in_r²SCAN_as_fractions_of_the_cell": [0.001, 0.001, 0.999], "nearby_atoms_in_r²SCAN_in_Å_from_the_guest_with_x_along_a_and_y_in_the_plane_of_a_and_b": [["Hf", 0.0, 0.0, 0.0], ["N", 1.09, 1.09, 1.1], ["N", -1.1, -1.1, 1.1], ["N", -1.1, 1.09, -1.09], ["N", 1.09, -1.1, -1.09], ["B", 1.87, 1.87, 0.03], ["B", -1.88, 0.02, -1.87], ["B", -0.03, 1.87, -1.87], ["B", 1.87, 0.02, 1.88], ["B", 1.87, -1.88, -0.02], ["B", 0.02, -1.88, -1.87], ["B", 1.87, -0.03, -1.87], ["B", -1.88, 1.87, -0.02], ["B", 0.02, 1.87, 1.88], ["B", -1.88, -1.88, 0.03], ["B", -0.03, -1.88, 1.88], ["B", -1.88, -0.03, 1.88]]}, "notes": {"on all the methods": ["These values are for this defect alone, spread at random, with no clusters or precipitates. The higher concentrations may be far more than the crystal can dissolve.", "A charged defect comes with free carriers or with other defects that balance its charge, and their own scattering is left out, as is any heat that carriers conduct. For a shallow dopant, the free carriers can scatter more than the dopant does.", "The charge's pull on the ions is included only within the supercell. In 16 tests in r²SCAN, carrying it on to 11 Å by Coulomb's law typically raised the added resistivity by about 10% (from −4 to +21%), so it's probably a little low here, unless other charges screen that pull. The rates at the lowest frequencies typically rose by half, and at most nearly threefold, while some others fell. In 56 more tests it moved the lowest resonance by over 10% in about a tenth, and at most by a factor of two.", "Spin–orbit coupling is left out.", "In r²SCAN, the added resistivity at 1e20 per cm³ changes by 1.5% without the finest mesh of wavevectors, by relaxation times, and by 2.1% if the second neighbours' own force constants come from the strain alone.", "In the small supercell, one k-point leaves a force of up to 0.32 eV/Å in r²SCAN on the structure that was relaxed with several. So the defect feels its periodic images strongly there, and the other methods' differences from r²SCAN are less sure.", "The pure crystal's own force constants and scattering rates were calculated once beforehand, in 86 core-hours, which the runs below leave out.", "VASP prints its BRMIX warning once in a charged cell's first, rough run, since that starts from neutral atoms' density. That one is harmless."]}, "run_times": ["r²SCAN relaxation in VASP (64 atoms): 222 s on 32 vCPUs (AMD EPYC).", "r²SCAN relaxation in VASP, 2 runs (64 to 216 atoms): 49 to 1,195 s each on 16 vCPUs (AMD EPYC).", "r²SCAN force constants in VASP, 2 runs (64 to 216 atoms): 255 to 2,960 s each on 16 vCPUs (AMD EPYC).", "the change in the force constants, and the supercell's stability, 4 runs: 2 s each on 4 vCPUs (AMD EPYC).", "the T-matrix, and the Boltzmann equation in phono3py, 3 runs: 269 to 361 s each on 16 vCPUs (AMD EPYC, Intel Xeon).", "the scattering's phase shifts, for any resonances, 3 runs: 71 to 109 s each on 16 vCPUs (AMD EPYC).", "HSE06 relaxation in VASP (64 atoms): 95 s on 16 vCPUs (AMD EPYC).", "HSE06 force constants in VASP (64 atoms): 651 s on 16 vCPUs (AMD EPYC).", "PBEsol relaxation in VASP (64 atoms): 46 s on 16 vCPUs (AMD EPYC).", "PBEsol force constants in VASP (64 atoms): 100 s on 16 vCPUs (Intel Xeon)."]}